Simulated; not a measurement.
{"formula": "Fe7Al2", "space_group": "P-3m1", "property": "optical response and colour of a metal", "method": {"name": "r²SCAN", "program": "dft", "known_error": "In our tests on 21 metals, its reflectance near 633 nm missed the measured one by 4 percentage points in the median, but by 19 to 28 in copper, TiN and AuAl₂, and in an earlier test by 38 in VN."}, "notes": ["The spectrum is that of independent particles, without local fields or spin–orbit coupling. The free electrons' damping isn't calculated, but taken as 0.1 eV. The transitions between bands are smeared by 0.1 eV, and their lifetimes, which would smooth peaks and dips, are left out.", "A reflectance is a flat surface's at normal incidence, and the colour is that of its mirror reflection in daylight. They and ε are means over polarisations. The film is free-standing and has that mean ε, and the sunlight is AM1.5G. The sphere is far smaller than the wavelength, and a value for a range is a mean over photon energy. The dip is the lowest clear local minimum from 390 to 750 nm, and its place is only rough.", "These are the figures of the magnetic order that is given, and can change much with that order. The plasma energy and colour can be far off if the moments are false.", "The lowest plasmon is taken as the first energy at which ε₁ rises through zero with an ε₂ under 2, or under 5 if that zero is sharp. The strongest peak of energy loss can lie far higher. Over 8 eV ε₁ often grazes zero, so the plasmon can be many eV wide, and another zero could have counted. Its energy hasn't been tested against measurement.", "The remaining notes are on the crystal's structure and ground state.", "r²SCAN puts the magnetic metals Cr, Fe and Co too low in energy beside many of their compounds, so one that has been made can seem unstable, most of all where that element is among its competing phases.", "r²SCAN can give a metal moments that are too large, or that the real one lacks, and can choose the wrong order."], "values": {"unscreened_plasma_energy_of_free_electrons_eV": 5.39, "least_unscreened_plasma_energy_over_polarisations_eV": 4.67, "polarisation_of_plasmon_and_onset": "across c", "lowest_plasmon_eV": 16.95, "interband_onset_eV": null, "reflectance_percent": {"450 nm": 49, "550 nm": 54, "633 nm": 57, "650 nm": 57}, "permittivity_at_633_nm": {"ε1": -3.7, "ε2": 19}, "dip_in_reflectance": {"wavelength_nm": 400, "reflectance_percent": 48}, "interband_ε2": {"0.5 eV": 46, "0.75 eV": 37, "1 eV": 30, "1.25 eV": 24, "1.5 eV": 19, "2 eV": 18, "3 eV": 13, "5 eV": 6.1}, "plasmonic_quality_−ε1/ε2_at_633_nm": 0.2, "colour_CIELAB": {"L*": 79, "a*": 1, "b*": 5, "C*": 5}, "sunlight_absorbed_by_an_opaque_piece_percent": 38, "daylight_through_a_10_nm_film_percent": 26, "width_of_hyperbolic_range_eV": 0.0, "absorption_of_a_small_sphere_in_water_um2_per_um3": {"400 to 700 nm": 17, "700 to 1350 nm": 5.8}, "mean_interband_ε2_from_800_to_2500_nm": 30}, "structure": {"cell": {"a": 4.098, "c": 7.458}, "sites": [["Fe", "1a", 0, 0, 0], ["Fe", "2c", 0, 0, 0.3398], ["Fe", "2d", "1/3", "2/3", 0.1058], ["Fe", "2d", "1/3", "2/3", 0.4315], ["Al", "2d", "1/3", "2/3", 0.7704]], "relaxed_in": "r²SCAN", "starting_structure": "a guess, made by putting other elements into another crystal's structure, and relaxing or resizing it with learned potentials"}, "ground_state": {"method": "r²SCAN", "program": "dft", "energy_above_hull_meV_per_atom": 9, "magnetic_order": "ferromagnetic"}, "notes_on_the_results": {"notes": ["The free electrons' plasma energy is 5.39 eV (5.7 across c and 4.7 along c). The plasmon is given for light polarised across c, where the crystal conducts best. That polarisation's ε₁ first rises through zero at 5.74 eV, but with an ε₂ of 4.5 that is too damped to count as a plasmon. With such a loss a zero counts only if its width is under a fifth of its energy, and this one's width is 2.97 eV. The lowest zero that is sharp, or has little loss, is the plasmon at 16.95 eV.", "For light polarised across c, the ε₂ of the transitions between bands is already over 1 at 0.3 eV, the lowest energy that is looked at, so no onset is given. A clear window, in which it stays under 1 just above the plasmon, is looked for only where the plasmon lies under 5 eV.", "The absorption of a small sphere of it in water has no strong, clear peak between 0.5 and 5 eV, but rises to 79 μm² per μm³ by 5 eV. The sphere's plasmon needs ε₁ near −3.5 and a small ε₂.", "From 7.15 eV to 7.43 eV, ε₁ is negative for one polarisation and positive for another, and that is the widest of several such stretches. But to count as hyperbolic it has to be larger in size than ε₂ in both, and no such range is 0.05 eV wide. Within that stretch it comes nearest at 7.24 eV, where ε is 0.34 + 5.5i across c and −0.23 + 5.2i along c."]}, "run_times": {"this_property": ["r²SCAN single point with independent-particle optics (9 atoms, 972 k-points, 71 empty bands, spin-polarised): 11 min on 16 vCPUs (Intel Xeon)."]}}